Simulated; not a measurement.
{"formula": "Mg4Ni3Pd", "space_group": "R-3m", "property": "magnetic ground state among collinear orders", "method": {"name": "r²SCAN", "program": "dft", "known_error": "On metals of V to Ni other than oxides and halides in our tests, it told rightly whether a magnet has a net moment or is an antiferromagnet in 82 of 96, made strong magnets' net moments 14% too large on average, and gave moments to 13 of 22 that have no magnetic order. Its competing phases and elements may have used any of our builds. Put on one zero, their energies agreed within 0.13 meV per atom in nine of ten, but about one magnetic run in fifty ended in another state."}, "notes": ["The moments are spins alone, and a site's is that within a sphere whose radius is about 0.4 of its atom's shortest bond.", "A label such as Ni1 counts that element's sites, in the structure's order.", "The polarisation is averaged over about 0.1 eV.", "Moments that are too large can reverse the polarisation's sign, as they do in iron.", "In our tests r²SCAN made most magnetic metals' net moments too large, a few by over half. A weak moment can be several times too large, and even a large one may not be real."], "caution": "Some of these results are doubtful; see the notes after them.", "structure": {"cell": {"a": 4.319, "c": 21.179}, "sites": [["Mg", "6c", 0, 0, 0.1231], ["Mg", "6c", 0, 0, 0.3734], ["Ni", "3a", 0, 0, 0], ["Ni", "6c", 0, 0, 0.2507], ["Pd", "3b", 0, 0, 0.5]], "relaxed_in": "r²SCAN", "starting_structure": "a calculated one from the Alexandria database"}, "values": {"magnetic_order": "ferromagnetic", "kind_of_order_is_decided_in_this_method": true, "net_moment_μB_per_formula_unit": 0.69, "magnetisation_T": 0.071, "site_moments_μB": {"Ni1": 0.3, "Ni2": 0.28, "Pd": 0.06}, "spin_polarisation_at_fermi_level_percent": 29, "list_of_orders": [{"order": "parallel spins", "energy_meV_per_magnetic_atom": 0}, {"order": "spins opposed in 2/3 of the Ni2–Ni2 pairs at 4.30 Å (0.3 μB on only 2/3 of the Ni)", "energy_meV_per_magnetic_atom": 5.5}, {"order": "no moments", "energy_meV_per_magnetic_atom": 8.0}]}, "ground_state": {"method": "r²SCAN", "program": "dft", "energy_above_hull_meV_per_atom": 64}, "notes_on_the_results": {"notes": ["By their coarse meshes of k-points, the list's energies can be several meV off.", "DFT often gives a metal weak moments that the real one lacks, so this one's may not be real.", "This is the lowest state found from 12 collinear starts. The list's distances and energies, per Ni, are from rougher runs with fewer k-points, on the structure relaxed from parallel spins. With the two compared states relaxed and with the full k-points, the best other state lies 5.4 meV per Ni higher."]}}